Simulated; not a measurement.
{"material": "TiNBr on In₂Se₃-tet", "family": "stacked monolayers of unlike semiconductors", "design": {"first": "In2Se3-tet", "second": "TiNBr"}, "what": "The band offsets of one monolayer on another. The barrier for an electron is the second sheet's conduction edge less the first's, and for a hole the first's valence edge less the second's. Where a sheet's two faces are of different elements, the one named last faces the other sheet. A polar sheet's free structure may be given either way up. No sheet's stability was tested. Structures are Cartesian, in Å.", "method": "Each free sheet is relaxed in r²SCAN+rVV10 within its structure type, after a rough relaxation in PBEsol. Its band edges against the vacuum are HSE06's, with r²SCAN's shift by spin–orbit coupling. A slightly strained common cell, relaxed in r²SCAN+rVV10, adds the dipole that joining makes. It stands for a twisted or incommensurate stack, on which the spacing and binding depend. The sheets' mixing of states and screening of each other are left out, as are excitons, and an alloy is one ordered cell. All is in VASP, without spin polarisation.", "check_against_measurements": {"summary": "No barrier for electrons was scored against a measurement in this family. Five between dichalcogenides of Mo, W or Pt were missed by 0.07 eV on average (Baranowski 2017, Li 2021, Catanzaro 2023, Zhao 2024, Zhang 2025). The one that was found for another sheet, from MoS₂ into BN, is converted from two measurements for holes that disagree (Xing 2020, Huberich 2026), and the calculation is 1.3 eV under their mean. The barrier for holes failed its check, mostly through doubtful measurements that it missed by up to 2.8 eV, as from WSe₂ into SnS₂ (Zribi 2019). It was 0.4 to 0.5 eV too small into BN from three dichalcogenides (Ulstrup 2019, Sushko 2020, Magorrian 2022), and 0.4 too large from MoSe₂ into PbI₂ (Xiao 2020). From WS₂ into GaS it is 0.97 eV, against 0.58 for stoichiometric GaS and 0.92 for a sulphur-poor film (Lu 2021). The least change below is a guess from those misses. No binding energy was checked.", "properties": {"barrier for electrons": {"bar": "unchecked", "least_change_taken_as_resolved": "0.6 eV"}}, "failed": {"barrier for holes": "an error in a change of 1.12 eV, against a bar of 0.35 and 1.07 for predicting no change, mostly through three doubtful measurements among nine"}}, "caution": "Some of these results are doubtful; see the notes after them.", "first": {"name": "In2Se3-tet", "formula": "In2Se3", "structure_type": "the polar α form, whose octahedral In is nearer the other sheet for oct, and whose tetrahedral In for tet", "edges_against_the_facing_vacuum_eV": {"r2SCAN": {"valence": -5.31, "conduction": -4.104}, "HSE06": {"valence": -5.556, "conduction": -3.999}, "HSE06_with_spin_orbit_shift": {"valence": -5.501, "conduction": -3.997}}, "edges_in_this_cell's_zone": ["Γ", "Γ"], "gap_eV": 1.504, "least_direct_gap_eV": 1.504, "vacuum_rise_from_far_to_facing_side_eV": -1.433, "before_relaxing": {"symbols": ["Se", "In", "Se", "In", "Se"], "cell": [[4.0348, 0.0, 0.0], [-2.0174, 3.494239, 0.0], [0.0, 0.0, 20.217328]], "positions": [[0.0, 0.0, 7.0], [0.0, 2.329493, 8.199109], [0.0, 2.329493, 10.819109], [2.0174, 1.164746, 12.018218], [0.0, 0.0, 13.217328]]}, "relaxed": {"symbols": ["Se", "In", "Se", "In", "Se"], "cell": [[4.032916, 0.0, 0.0], [-2.016458, 3.492607, 0.0], [0.0, 0.0, 20.744168]], "positions": [[0.0, 0.0, 7.0], [-0.0, 2.328405, 8.237844], [-0.0, 2.328405, 10.748834], [2.016458, 1.164202, 12.42927], [0.0, 0.0, 13.744168]]}}, "second": {"name": "TiNBr", "formula": "TiNBr", "structure_type": "rectangular, like FeOCl", "edges_against_the_facing_vacuum_eV": {"r2SCAN": {"valence": -6.545, "conduction": -5.611}, "HSE06": {"valence": -6.939, "conduction": -5.342}, "HSE06_with_spin_orbit_shift": {"valence": -6.931, "conduction": -5.334}}, "edges_in_this_cell's_zone": ["Γ", "Γ"], "gap_eV": 1.597, "least_direct_gap_eV": 1.597, "vacuum_rise_from_far_to_facing_side_eV": -0.0, "before_relaxing": {"symbols": ["Ti", "Ti", "N", "Br", "N", "Br"], "cell": [[3.349, 0.0, 0.0], [0.0, 3.927, 0.0], [0.0, 0.0, 19.49912]], "positions": [[0.0, 0.0, 10.41612], [1.6745, 1.9635, 9.083], [0.0, 1.9635, 10.16616], [1.6745, 0.0, 12.49912], [1.6745, 0.0, 9.33296], [0.0, 1.9635, 7.0]]}, "relaxed": {"symbols": ["Ti", "Ti", "N", "Br", "N", "Br"], "cell": [[3.354744, 0.0, 0.0], [0.0, 3.920715, 0.0], [0.0, 0.0, 19.479949]], "positions": [[0.0, 0.0, 10.496397], [1.677372, 1.960358, 8.983553], [0.0, 1.960358, 10.085304], [1.677372, 0.0, 12.479949], [1.677372, 0.0, 9.394645], [0.0, 1.960358, 7.0]]}}, "alignment": "type II, with electrons in TiNBr and holes in In₂Se₃-tet, 0.45 eV apart", "barriers_from_first_into_second_eV": {"electron": -1.057, "hole": 1.15}, "stack": {"principal_strains": [[0.006, -0.0001], [0.0001, -0.0059]], "spacing_A": 3.498, "rigid_binding_meV_per_A2": 11.0, "rise_of_second_sheet_by_the_dipole_eV": 0.28, "before_relaxing": {"symbols": ["Se", "In", "Se", "In", "Se", "Se", "In", "Se", "In", "Se", "Se", "In", "Se", "In", "Se", "Se", "In", "Se", "In", "Se", "Se", "In", "Se", "In", "Se", "Se", "In", "Se", "In", "Se", "Se", "In", "Se", "In", "Se", "Se", "In", "Se", "In", "Se", "Se", "In", "Se", "In", "Se", "Se", "In", "Se", "In", "Se", "Se", "In", "Se", "In", "Se", "Se", "In", "Se", "In", "Se", "Ti", "Ti", "N", "Br", "N", "Br", "Ti", "Ti", "N", "Br", "N", "Br", "Ti", "Ti", "N", "Br", "N", "Br", "Ti", "Ti", "N", "Br", "N", "Br", "Ti", "Ti", "N", "Br", "N", "Br", "Ti", "Ti", "N", "Br", "N", "Br", "Ti", "Ti", "N", "Br", "N", "Br", "Ti", "Ti", "N", "Br", "N", "Br", "Ti", "Ti", "N", "Br", "N", "Br", "Ti", "Ti", "N", "Br", "N", "Br", "Ti", "Ti", "N", "Br", "N", "Br", "Ti", "Ti", "N", "Br", "N", "Br", "Ti", "Ti", "N", "Br", "N", "Br"], "cell": [[12.165156, 0.0, 0.0], [-0.045163, 13.975152, 0.0], [0.0, 0.0, 29.536117]], "positions": [[10.126339, 3.493788, 13.744168], [8.102576, 2.329192, 12.506324], [8.102576, 2.329192, 9.995334], [8.09505, 4.658384, 8.314898], [10.126339, 3.493788, 7.0], [8.110104, 0.0, 13.744168], [6.041179, 12.810556, 12.506324], [6.041179, 12.810556, 9.995334], [6.078815, 1.164596, 8.314898], [8.110104, 0.0, 7.0], [10.103758, 10.481364, 13.744168], [8.079995, 9.316768, 12.506324], [8.079995, 9.316768, 9.995334], [8.072469, 11.64596, 8.314898], [10.103758, 10.481364, 7.0], [8.087522, 6.987576, 13.744168], [6.06376, 5.82298, 12.506324], [6.06376, 5.82298, 9.995334], [6.056233, 8.152172, 8.314898], [8.087522, 6.987576, 7.0], [6.071287, 3.493788, 13.744168], [4.047524, 2.329192, 12.506324], [4.047524, 2.329192, 9.995334], [4.039998, 4.658384, 8.314898], [6.071287, 3.493788, 7.0], [4.055052, 0.0, 13.744168], [1.986127, 12.810556, 12.506324], [1.986127, 12.810556, 9.995334], [2.023763, 1.164596, 8.314898], [4.055052, 0.0, 7.0], [6.048706, 10.481364, 13.744168], [4.024943, 9.316768, 12.506324], [4.024943, 9.316768, 9.995334], [4.017417, 11.64596, 8.314898], [6.048706, 10.481364, 7.0], [4.032471, 6.987576, 13.744168], [2.008708, 5.82298, 12.506324], [2.008708, 5.82298, 9.995334], [2.001181, 8.152172, 8.314898], [4.032471, 6.987576, 7.0], [2.016235, 3.493788, 13.744168], [-0.007527, 2.329192, 12.506324], [-0.007527, 2.329192, 9.995334], [-0.015054, 4.658384, 8.314898], [2.016235, 3.493788, 7.0], [0.0, 0.0, 13.744168], [10.09623, 12.810556, 12.506324], [10.09623, 12.810556, 9.995334], [10.133866, 1.164596, 8.314898], [0.0, 0.0, 7.0], [1.993654, 10.481364, 13.744168], [-0.030109, 9.316768, 12.506324], [-0.030109, 9.316768, 9.995334], [-0.037635, 11.64596, 8.314898], [1.993654, 10.481364, 7.0], [-0.022581, 6.987576, 13.744168], [10.118812, 5.82298, 12.506324], [10.118812, 5.82298, 9.995334], [10.111285, 8.152172, 8.314898], [-0.022581, 6.987576, 7.0], [4.011436, 13.070141, 19.03972], [5.422057, 10.920117, 20.552564], [5.884736, 12.532635, 19.450813], [3.548757, 11.457623, 17.056168], [3.548757, 11.457623, 20.141472], [5.884736, 12.532635, 22.536117], [7.758035, 11.995129, 19.03972], [9.168655, 9.845105, 20.552564], [9.631335, 11.457623, 19.450813], [7.295356, 10.382611, 17.056168], [7.295356, 10.382611, 20.141472], [9.631335, 11.457623, 22.536117], [11.504634, 10.920117, 19.03972], [0.750099, 8.770094, 20.552564], [1.212778, 10.382611, 19.450813], [11.041954, 9.3076, 17.056168], [11.041954, 9.3076, 20.141472], [1.212778, 10.382611, 22.536117], [3.086077, 9.845105, 19.03972], [4.496698, 7.695082, 20.552564], [4.959377, 9.307599, 19.450813], [2.623398, 8.232588, 17.056168], [2.623398, 8.232588, 20.141472], [4.959377, 9.307599, 22.536117], [6.832676, 8.770094, 19.03972], [8.243296, 6.62007, 20.552564], [8.705976, 8.232588, 19.450813], [6.369997, 7.157576, 17.056168], [6.369997, 7.157576, 20.141472], [8.705976, 8.232588, 22.536117], [10.579275, 7.695082, 19.03972], [11.989895, 5.545058, 20.552564], [0.287419, 7.157576, 19.450813], [10.116595, 6.082564, 17.056168], [10.116595, 6.082564, 20.141472], [0.287419, 7.157576, 22.536117], [2.160718, 6.62007, 19.03972], [3.571339, 4.470047, 20.552564], [4.034018, 6.082564, 19.450813], [1.698039, 5.007553, 17.056168], [1.698039, 5.007553, 20.141472], [4.034018, 6.082564, 22.536117], [5.907317, 5.545059, 19.03972], [7.317937, 3.395035, 20.552564], [7.780617, 5.007553, 19.450813], [5.444637, 3.932541, 17.056168], [5.444637, 3.932541, 20.141472], [7.780617, 5.007553, 22.536117], [9.653916, 4.470047, 19.03972], [11.064536, 2.320023, 20.552564], [11.527216, 3.932541, 19.450813], [9.191236, 2.857529, 17.056168], [9.191236, 2.857529, 20.141472], [11.527216, 3.932541, 22.536117], [1.235359, 3.395035, 19.03972], [2.645979, 1.245012, 20.552564], [3.108659, 2.857529, 19.450813], [0.77268, 1.782518, 17.056168], [0.77268, 1.782518, 20.141472], [3.108659, 2.857529, 22.536117], [4.981958, 2.320023, 19.03972], [6.392578, 0.17, 20.552564], [6.855258, 1.782517, 19.450813], [4.519278, 0.707506, 17.056168], [4.519278, 0.707506, 20.141472], [6.855258, 1.782517, 22.536117], [8.728557, 1.245012, 19.03972], [10.094015, 13.07014, 20.552564], [10.601857, 0.707506, 19.450813], [8.220715, 13.607646, 17.056168], [8.220715, 13.607646, 20.141472], [10.601857, 0.707506, 22.536117], [0.31, 0.17, 19.03972], [1.675458, 11.995129, 20.552564], [2.138137, 13.607646, 19.450813], [11.967314, 12.532635, 17.056168], [11.967314, 12.532635, 20.141472], [2.138137, 13.607646, 22.536117]]}, "relaxed": {"symbols": ["Se", "In", "Se", "In", "Se", "Se", "In", "Se", "In", "Se", "Se", "In", "Se", "In", "Se", "Se", "In", "Se", "In", "Se", "Se", "In", "Se", "In", "Se", "Se", "In", "Se", "In", "Se", "Se", "In", "Se", "In", "Se", "Se", "In", "Se", "In", "Se", "Se", "In", "Se", "In", "Se", "Se", "In", "Se", "In", "Se", "Se", "In", "Se", "In", "Se", "Se", "In", "Se", "In", "Se", "Ti", "Ti", "N", "Br", "N", "Br", "Ti", "Ti", "N", "Br", "N", "Br", "Ti", "Ti", "N", "Br", "N", "Br", "Ti", "Ti", "N", "Br", "N", "Br", "Ti", "Ti", "N", "Br", "N", "Br", "Ti", "Ti", "N", "Br", "N", "Br", "Ti", "Ti", "N", "Br", "N", "Br", "Ti", "Ti", "N", "Br", "N", "Br", "Ti", "Ti", "N", "Br", "N", "Br", "Ti", "Ti", "N", "Br", "N", "Br", "Ti", "Ti", "N", "Br", "N", "Br", "Ti", "Ti", "N", "Br", "N", "Br", "Ti", "Ti", "N", "Br", "N", "Br"], "cell": [[12.165156, 0.0, 0.0], [-0.045163, 13.975152, 0.0], [0.0, 0.0, 29.726085]], "positions": [[10.133579, 3.495602, 13.733254], [8.104488, 2.335528, 12.500189], [8.104274, 2.330256, 9.988164], [8.096771, 4.653923, 8.311236], [10.126685, 3.494954, 7.0], [8.109851, 0.002415, 13.719496], [6.037276, 12.810428, 12.502806], [6.040884, 12.809538, 9.989905], [6.079955, 1.164621, 8.313663], [8.107699, 0.000569, 7.00016], [10.101398, 10.485371, 13.741167], [8.078952, 9.320846, 12.507158], [8.080216, 9.317033, 9.992069], [8.073907, 11.642729, 8.311559], [10.103818, 10.482183, 7.000767], [8.091781, 6.986019, 13.742363], [6.061876, 5.827196, 12.507852], [6.063889, 5.82267, 9.9923], [6.057509, 8.151965, 8.313566], [8.085174, 6.988132, 7.000586], [6.07893, 3.485558, 13.725962], [4.044032, 2.333309, 12.503966], [4.047244, 2.329161, 9.990394], [4.040462, 4.654539, 8.310861], [6.070161, 3.494735, 7.000205], [4.052925, -0.007394, 13.727565], [1.983316, 12.812158, 12.504634], [1.985396, 12.810004, 9.990816], [2.024936, 1.160932, 8.311269], [4.054948, 0.001066, 7.000583], [6.044377, 10.478326, 13.736099], [4.020619, 9.320463, 12.507778], [4.02354, 9.316335, 9.992404], [4.017997, 11.64285, 8.311103], [6.047639, 10.48193, 7.000491], [4.035504, 6.981866, 13.745719], [2.00819, 5.827763, 12.509041], [2.009024, 5.823077, 9.993258], [2.002753, 8.148329, 8.311236], [4.032492, 6.98847, 7.000891], [2.021119, 3.488187, 13.740008], [-0.007815, 2.330828, 12.505651], [-0.007105, 2.328948, 9.991209], [-0.014421, 4.657968, 8.313823], [2.014057, 3.494717, 7.000355], [0.000429, 0.000896, 13.736674], [10.095584, 12.814154, 12.503647], [10.096353, 12.81104, 9.990102], [10.134129, 1.161179, 8.3112], [-0.00099, 0.001013, 7.00003], [1.991233, 10.478558, 13.745701], [12.13339, 9.318042, 12.510564], [12.134456, 9.316199, 9.993607], [-0.0367, 11.646413, 8.314026], [1.991387, 10.481916, 7.000625], [-0.019476, 6.985736, 13.749273], [10.118147, 5.829535, 12.506897], [10.119046, 5.824242, 9.991688], [10.111871, 8.148184, 8.311215], [-0.023237, 6.988475, 7.000571], [4.011304, 13.070095, 19.221368], [5.422198, 10.920022, 20.744286], [5.884934, 12.532924, 19.638223], [3.553328, 11.460862, 17.227854], [3.548642, 11.457462, 20.321713], [5.884794, 12.532336, 22.725324], [7.75946, 11.995404, 19.225369], [9.16783, 9.8436, 20.745444], [9.632227, 11.457075, 19.639595], [7.302839, 10.382249, 17.236954], [7.295141, 10.380936, 20.324132], [9.632031, 11.456992, 22.724774], [11.505835, 10.920355, 19.220727], [0.750453, 8.770315, 20.745482], [1.213039, 10.382893, 19.63923], [11.046118, 9.301502, 17.233262], [11.041777, 9.306368, 20.32277], [1.2116, 10.383496, 22.725403], [3.085021, 9.843738, 19.218499], [4.496989, 7.695553, 20.74469], [4.959386, 9.307977, 19.637658], [2.621127, 8.234852, 17.228816], [2.623694, 8.23347, 20.321272], [4.958926, 9.307506, 22.724949], [6.83301, 8.770629, 19.220357], [8.242855, 6.619946, 20.744186], [8.706177, 8.232061, 19.637703], [6.36569, 7.158745, 17.230931], [6.370067, 7.158922, 20.323147], [8.706494, 8.231665, 22.725228], [10.579118, 7.695998, 19.219174], [11.989792, 5.545245, 20.745051], [0.287321, 7.157454, 19.639456], [10.115886, 6.079177, 17.226957], [10.116541, 6.082198, 20.321427], [0.286561, 7.157437, 22.726085], [2.159975, 6.619253, 19.219834], [3.571277, 4.47153, 20.745579], [4.033585, 6.08315, 19.639646], [1.697339, 5.01355, 17.231471], [1.697904, 5.007486, 20.321831], [4.033841, 6.08291, 22.725767], [5.906795, 5.544582, 19.222798], [7.318311, 3.395806, 20.745959], [7.780441, 5.007573, 19.63789], [5.437609, 3.938175, 17.247051], [5.444898, 3.933822, 20.326519], [7.781057, 5.007514, 22.724551], [9.654194, 4.470949, 19.220157], [11.064413, 2.319604, 20.744777], [11.527141, 3.932209, 19.637678], [9.183988, 2.85131, 17.237671], [9.19204, 2.859087, 20.323866], [11.525902, 3.932634, 22.725019], [1.235869, 3.39478, 19.218773], [2.645454, 1.246318, 20.746102], [3.108041, 2.858217, 19.639198], [0.772065, 1.78311, 17.226468], [0.772726, 1.782694, 20.321145], [3.109235, 2.858403, 22.725184], [4.981456, 2.319327, 19.225738], [6.393269, 0.169803, 20.745505], [6.855104, 1.782888, 19.639154], [4.52493, 0.716327, 17.243069], [4.518314, 0.706852, 20.325204], [6.855284, 1.782245, 22.725337], [8.728048, 1.246892, 19.225364], [10.093557, 13.069746, 20.745282], [10.602318, 0.70737, 19.637903], [8.222898, 13.602033, 17.252298], [8.220824, 13.608017, 20.327285], [10.602855, 0.707375, 22.72533], [0.310785, 0.169766, 19.219048], [1.676489, 11.995966, 20.745251], [2.138154, 13.608001, 19.637756], [11.966015, 12.524674, 17.231762], [11.968025, 12.533093, 20.322047], [2.137855, 13.608286, 22.726059]]}}, "notes_on_the_results": {"warnings": ["Whatever its alignment is said to be, the junction has next to no gap, by HSE06's or r²SCAN's edges or at the k-points of the strained stack. Electrons can then cross between the sheets, which the stack's coarse k-mesh counts badly, so the dipole, the barriers and the type of alignment are unreliable."]}, "run_times": ["r²SCAN+rVV10 relaxation of a free sheet in VASP, on 8×8 k-points (5 atoms): 721 s on 16 vCPUs (AMD EPYC).", "r²SCAN and HSE06 bands of a free sheet in VASP, on 12×12 k-points (5 atoms): 525 s on 16 vCPUs (Intel Xeon).", "r²SCAN bands of a free sheet with spin–orbit coupling in VASP, on 24×24 k-points (5 atoms): 746 s on 16 vCPUs (AMD EPYC).", "r²SCAN+rVV10 relaxation of a free sheet in VASP, on 10×8 k-points (6 atoms): 735 s on 16 vCPUs (AMD EPYC).", "r²SCAN and HSE06 bands of a free sheet in VASP, on 14×12 k-points (6 atoms): 1,091 s on 16 vCPUs (Intel Xeon).", "r²SCAN bands of a free sheet with spin–orbit coupling in VASP, on 28×24 k-points (6 atoms): 1,035 s on 16 vCPUs (AMD EPYC).", "r²SCAN+rVV10 search for the stack's spacing in VASP, on 2×2 k-points (138 atoms): 4,239 s on 60 vCPUs (Intel Xeon).", "r²SCAN+rVV10 relaxation of the stack in VASP, on 2×2 k-points (138 atoms): 8,838 s on 60 vCPUs (AMD EPYC).", "r²SCAN+rVV10 energy and dipole of the stack in VASP, on 2×2 k-points (138 atoms): 5,008 s on 60 vCPUs (Intel Xeon).", "r²SCAN+rVV10 energy and dipole of the stack's lower sheet in VASP, on 2×2 k-points (60 atoms): 1,993 s on 60 vCPUs (Intel Xeon).", "r²SCAN+rVV10 energy and dipole of the stack's upper sheet in VASP, on 2×2 k-points (78 atoms): 2,908 s on 60 vCPUs (Intel Xeon)."]}